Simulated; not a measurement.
{"step": "CH3CH(CH3)OH* → CH3CH(CH2)OH* + H*", "covered_by": "O*, 12 in the cell, or 10.7 a nm²", "face": "Mo(110)", "about": "Part of a network of reactions for the thermal atomic layer deposition of Mo on itself. The slab was cut from the crystal at rev-vdW-DF2's lattice (a = 3.149 Å), and is 6.7 Å thick, with its lowest 50% of atoms held. In rev-vdW-DF2's tests of this slab with Cl, CO and an adatom, a finer k-mesh than the energies' moved an energy of adsorption by up to 0.03 eV (1.5%), a wider cell (where the site was the same) by 0.02 eV (0.8%), and more held layers by 0.02 eV (0.9%), where the percentages are of those energies' mean size. ", "method": "Plane-wave PAW DFT in our DFT code. rev-vdW-DF2 made the structures and vibrations, from starts that learned potentials proposed, and r²SCAN+rVV10, optB88-vdW and RPBE are single points on those structures. optB88-vdW is close kin to rev-vdW-DF2, so their agreement shows little. RPBE has no dispersion, so it binds large fragments too weakly, to the slab and to each other. A star marks what is adsorbed. Energies are electronic, with no zero-point energy unless they say so. PET-MAD ran with D3 dispersion. The slab is Mo64, with its lowest 32 atoms held, in a cell of 1.12 nm² by 25 Å, with a dipole correction. Its k-mesh is 2×2 shifted for structures and 3×3 for energies, which are extrapolated from a Gaussian smearing of 0.2 eV. Each energy had a search for lower electronic states. rev-vdW-DF2's also tested for a magnet, and the other methods have spin only where it found one. In a bond or a structure the slab's atoms are marked (s) and the layer's (l), and z is from the slab's highest atom under the layer alone. Atoms count as bonded within 1.22 times the sum of their covalent radii plus 0.1 Å, and hollows of different stacking aren't told apart. Wavenumbers are with the slab held still, so by the reduced mass the stretch of a bond to one of its atoms is too low, by up to about half where that atom is much the lighter. The layer is held still too, so the stretch of a heavy atom's bond to one of its light atoms can be several times too low. The layer's copies are spectators, and whatever the equation names is added to them. Every structure has that same count, which stay whole on the slab but are arranged anew, and its energy is taken against the layer alone, as its own search arranged it, which needn't be the lowest way. What is added can squeeze the spectators into the rest of a small cell, which can cost more than on a wide face at this coverage. Only a metal atom that is added, bare or in a complex, may bond to spectators, and not if one of its ligands is their like. Any other bond to one counts as another species, and so as another step. Whether such a layer would form, or last at a process's temperature, isn't tested here. Each reactant and product is at its lowest found, in a cell of its own with the whole layer.", "the_layer_alone_in_rev-vdW-DF2": {"copies_by_their_bonds": {"O to 3 Mo": 11, "O to 4 Mo": 1}}, "search": "The learned potential PET-MAD began 18 scans and 40 guesses with the bonds half made, tried tops in 112 further arrangements of the spectators, and refined the lowest. DFT tried 2 of its lowest paths, and a lower one may exist. Moves between sites, of the spectators too, are taken to be faster than the step.", "known_errors": ["Against 15 barriers of small molecules on Ru, Rh, Ir and NiAl, derived from measurements (three are those of functionals that match molecular beams, one of them RPBE), the mean absolute error was 0.41 eV (46% of the mean size) in rev-vdW-DF2, 0.50 (55%) in r²SCAN+rVV10, 0.35 (39%) in optB88-vdW and 0.16 (18%) in RPBE. On average rev-vdW-DF2 put the 7 from the gas 0.56 eV (77%) too low, the 5 splittings on the surface 0.29 eV (31%) too low and the 3 recombinations 0.28 eV (22%) too high. In rev-vdW-DF2, 29 differences between them of over 0.2 eV (0.87 on average) were 58% off, and 86% had the right sign. So rev-vdW-DF2 missed our pass mark (0.2 eV and 25%, with differences under 50% off and 85% right in sign). RPBE met it. Trends between faces are barely tested. No measured case had a halogen, a precursor or a large ligand, or was on Mo or a silicide.", "That check is of clean faces. Among spectators only two values were checked, water's binding among O on Ru and CO's barrier to burning among O on Rh (with 0.44 of a layer, against the measured 0.5), and the mean absolute error was 0.18 eV (20% of the mean size) in rev-vdW-DF2, 0.33 (37%) in r²SCAN+rVV10, 0.18 (21%) in optB88-vdW and 0.27 (30%) in RPBE. These are too few for a pass.", "A lower arrangement may exist. A fragment that is no step's reactant has seldom had such a start.", "Of 161 random states and tops on covered faces, a search twice as long from another seed found one lower by over 0.1 eV for 29 (18%), by 1.12 eV at most, and only a higher one for 25. It found one for 1 of the 2 that had none.", "In 14 random cases with no spin in the narrower cells, VASP's r²SCAN+rVV10 gave the saddles' heights over their two ends within 0.008 eV of this program's on average (1.0% of their mean size), and 0.04 eV at worst."], "outcome": "The top is a saddle that was converged on DFT's forces, with a negative curvature along its mode. DFT relaxations from its two sides gave the structures before and after it. Those could stop at 0.05 eV/Å, so either may be a shelf and no true minimum.", "top_above_the_reactants_eV": {"covered": {"rev-vdW-DF2": 1.42, "r²SCAN+rVV10": 1.47, "optB88-vdW": 1.53, "RPBE": 1.88, "range": "0.46 eV, 29% of their mean size (0.11 eV without RPBE)"}, "clean": {"rev-vdW-DF2": 0.69, "r²SCAN+rVV10": 0.69, "optB88-vdW": 0.77, "RPBE": 0.97}}, "top_above_the_free_molecule_eV": {"covered": {"rev-vdW-DF2": 0.08, "r²SCAN+rVV10": -0.05, "optB88-vdW": 0.07, "RPBE": 1.61, "range": "1.66 eV, 367% of their mean size (0.13 eV without RPBE)", "signs": "differ"}, "clean": {"rev-vdW-DF2": -0.34, "r²SCAN+rVV10": -0.5, "optB88-vdW": -0.31, "RPBE": 0.84}}, "rise_of_the_top_from_the_clean_face_eV": {"rev-vdW-DF2": 0.42, "r²SCAN+rVV10": 0.45, "optB88-vdW": 0.38, "RPBE": 0.77, "range": "0.39 eV, 77% of their mean size (0.07 eV without RPBE)", "signs": "agree"}, "rates": {"about": "By transition-state theory, at kT/h over the highest in free energy of the top and the two sides, with no tunnelling, diffusion or count of equivalent paths. Where two fragments meet, a constant is per site, and is to be multiplied by both coverages. The adsorbate's atoms vibrate harmonically on a rigid slab, with imaginary modes and those under 50 cm⁻¹ raised to that, which understates the entropy of what is loosely bound. They leave out the layer's own vibrations and the entropy of its arrangements. The products apart have no energy here, so no rise to them is counted.", "°C": [200, 300, 400], "forward": {"rev-vdW-DF2_zero_point_change_to_the_top_eV": -0.14, "rev-vdW-DF2_prefactor_over_the_top_at_300_°C_per_s": "7.1e+11", "log10_rate_constant_per_s": {"rev-vdW-DF2": [-1.8, 0.6, 2.3], "r²SCAN+rVV10": [-2.4, 0.1, 1.9], "optB88-vdW": [-2.9, -0.3, 1.5], "RPBE": [-6.7, -3.5, -1.2], "range": [4.9, 4.1, 3.5], "range_without_RPBE": [1.1, 0.9, 0.8]}}, "from_the_gas": {"about": "Of an ideal gas that is trapped at every collision, and then either leaves or takes this step, on 15 sites a nm². It assumes a free way to where the path begins, which may be a ready hole in the layer, so the real chance may be orders of magnitude lower.", "collisions_per_site_and_s_at_10_Pa": [10000.0, 9500.0, 8700.0], "log10_chance_per_collision_if_the_way_in_is_free": {"rev-vdW-DF2": [-5.7, -5.6, -5.4], "r²SCAN+rVV10": [-4.3, -4.4, -4.5], "optB88-vdW": [-5.5, -5.5, -5.4], "RPBE": [-21.9, -19.0, -16.9], "range": [17.6, 14.6, 12.4], "range_without_RPBE": [1.4, 1.2, 0.9]}}}, "in_rev-vdW-DF2": {"apart": {"CH3CH(CH3)OH*": "O to 2 Mo", "H*": "H to 2 Mo"}, "along_the_path": {"before": {"eV_against_the_top_on_the_structures_mesh": -1.01, "parting_C7–H8_Å": 1.11, "bonded": "O to 2 Mo"}, "top": {"eV_against_the_top_on_the_structures_mesh": 0.0, "parting_C7–H8_Å": 1.69, "bonded": "C to 1 Mo; H to 2 Mo; O to 2 Mo"}, "after": {"eV_against_the_top_on_the_structures_mesh": -0.24, "parting_C7–H8_Å": 2.29, "bonded": "C to 1 Mo; H to 3 Mo; O to 2 Mo"}}, "at_the_top": {"bonds_to_the_slab_Å": {"C7–Mo(s)": [2.39], "H8–Mo(s)": [1.81, 2.02], "O11–Mo(s)": [2.36, 2.37]}, "own_bonds_Å": {"C1–C5": 1.52, "C5–C7": 1.5, "C5–O11": 1.5}, "bader_charge_e": -0.27, "bader_charges_e": {"C1": 0.03, "C5": 0.37, "C7": -0.19, "O11": -1.08}, "work_function_eV": {"the_layer_alone": 5.94, "with_it": 4.79}, "wavenumbers_cm-1": "769i 59 127 169 188 233 249 282 447 462 514 597 665 732 860 919 982 1024 1095 1147 1164 1274 1310 1360 1363 1397 1438 1443 1569 2944 2966 2976 3013 3028 3033 3357", "to_the_nearest_spectators_Å": ["H12–O(l) 1.88", "H10–O(l) 2.26", "H6–O(l) 2.36"], "structure_Å": "C1 0.00 0.00 4.19; H2 -1.08 0.02 3.99; H3 0.32 0.99 4.55; H4 0.20 -0.73 4.99; C5 0.76 -0.41 2.94; H6 1.85 -0.35 3.08; C7 0.35 -1.76 2.41; H8 1.32 -2.41 1.19; H9 0.91 -2.53 2.96; H10 -0.71 -1.96 2.57; O11 0.47 0.62 1.88; H12 0.88 1.48 2.17; Mo(s) 0.03 -1.88 0.05; Mo(s) 2.80 -2.05 -0.14; Mo(s) -0.89 0.67 -0.06; Mo(s) 1.81 0.50 -0.05; O(l) 2.25 2.18 1.09; O(l) -1.83 -0.96 0.88; O(l) 3.15 -0.45 1.12"}}, "doubts": ["The barrier to getting through the layer from the gas has no estimate here, and may be what limits this step."], "run_times": ["a search for a fragment's layers with the learned potential PET-MAD (89 atoms): 1,288 s on 16 vCPUs (AMD EPYC).", "anneals by molecular dynamics, and relaxations with a learned potential, and not DFT (76 atoms): 125 s on one shared H100.", "relaxations with a learned potential, and not DFT (76 atoms): 2 s on one shared H100.", "rev-vdW-DF2 relaxation of a slab in our DFT code, 5 runs (76 atoms): 40 to 62 s each on 16 vCPUs (AMD EPYC).", "rev-vdW-DF2 single point on a slab in our DFT code, with a search for lower electronic states, 4 runs (76 to 88 atoms): 20 to 358 s each on 16 vCPUs (AMD EPYC).", "a search for a fragment's poses with the learned potential PET-MAD (76 atoms): 435 s on 16 vCPUs (AMD EPYC).", "a search for a step's saddles with the learned potential PET-MAD, 2 runs (76 to 88 atoms): 461 to 1,335 s each on 16 vCPUs (AMD EPYC, Intel Xeon).", "a search for a fragment's poses among spectators with the learned potential PET-MAD (88 atoms): 478 s on 16 vCPUs (Intel Xeon).", "rev-vdW-DF2 search for a saddle and its ends in our DFT code, with the learned potential PET-MAD choosing the steps (88 atoms): 522 s on 16 vCPUs (AMD EPYC).", "r²SCAN+rVV10 single point on a slab in our DFT code, with a search for lower electronic states, 2 runs (76 to 88 atoms): 150 to 876 s each on 16 vCPUs (AMD EPYC, Intel Xeon).", "optB88-vdW single point on a slab in our DFT code, with a search for lower electronic states, 2 runs (76 to 88 atoms): 68 to 80 s each on 16 vCPUs (AMD EPYC).", "RPBE single point on a slab in our DFT code, with a search for lower electronic states, 2 runs (76 to 88 atoms): 35 to 118 s each on 16 vCPUs (AMD EPYC).", "rev-vdW-DF2 force constants of an adsorbate by finite differences in our DFT code, 2 runs (88 atoms): 581 to 1,143 s each on 16 vCPUs (AMD EPYC)."]}